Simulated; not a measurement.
{"formula": "Y2Au2In", "space_group": "P4/mbm", "property": "surface energy and work function", "of": {"face": "(1 0 0)", "terminations": ["In, with Au at 1.02 Å beneath it as cut", "Au, with Y at 0.33 Å beneath it as cut"]}, "method": {"name": "r²SCAN on a slab", "program": "dft", "known_error": "In our r²SCAN tests, work functions were 0.2 eV too low on average and up to 0.7 (37 faces of 16 crystals), and five elements' mean surface energies within 21% of measurement; compounds' are untested."}, "notes": ["The surface stress is rough: in our test on one face of a metal, it went from 0.8 to 1.9 N/m with the mesh and the thickness.", "The cut breaks 13.5 Y–Au (3.03 Å), 13.5 Y–In (3.48 Å), 6.8 Au–In (3.11 Å) and 3.4 Au–Au (2.87 Å) bonds per nm², for the two new faces together.", "The slab's two sides differ, so its energy and stress are their means, and any pair of numbers is in the order of the terminations.", "The slab is bare and stoichiometric. A learned potential (PET-OMat) chose its cut and starting positions, from which r²SCAN relaxed it, with its middle held. A reconstruction may have been missed, and no other thickness was tried.", "The values leave out spin–orbit coupling."], "structure": {"cell": {"a": 7.92, "c": 3.731}, "sites": [["Y", "4g", 0.1696, 0.6696, 0], ["Au", "4h", 0.3717, 0.8717, 0.5], ["In", "2b", 0, 0, 0.5]], "relaxed_in": "r²SCAN", "starting_structure": "a calculated one from the Materials Project", "slab": {"atoms": 20, "thickness_A": 15.8, "surface_cell": {"a": 3.73, "b": 7.92, "gamma": 90.0}}}, "values": {"mean_surface_energy_J_per_m2": 1.21, "work_function_eV": [4.27, 3.9], "mean_tensile_surface_stress_averaged_over_directions_N_per_m": 1.6, "outer_atoms_move_out_from_slab_middle_A": [{"In": -0.24}, {"Au": 0.22}]}, "ground_state": {"method": "r²SCAN", "program": "dft", "energy_above_hull_meV_per_atom": 0, "magnetic_order": "none"}, "notes_on_the_results": {"notes": ["Another cut of this face gives 1.2 J/m²."]}, "run_times": {"this_property": ["The learned potential PET-OMat, first guess at the structure, which DFT may not use (10 atoms): 6 s on 4 vCPUs (Intel Xeon).", "The learned potential PET-OMat, screening and relaxations of candidate slabs, 3 runs (at most 112 atoms): from 31 s (1 face) to 2.8 min (10 faces) on 16 vCPUs (Intel Xeon), summing to 4.4 min.", "r²SCAN relaxation in a fixed cell, 6 runs (cell with vacuum): from 56 s to 2.2 min (both of those: 30 atoms, 40 k-points, 5 steps) on 16 vCPUs (AMD EPYC), summing to 7.6 min.", "r²SCAN single point, 10 runs: from 19 s (10 atoms, 840 k-points) to 65 s (40 atoms, 60 k-points, cell with vacuum) on 16 vCPUs (AMD EPYC), summing to 7.2 min.", "Together these used 5.1 vCPU-hours.", "These runs were for 6 cuts of its faces together."]}}